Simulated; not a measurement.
{"what": "The least recoil energy that knocks HfCl₂ off a surface, as in sputtering and in the ion step of plasma atomic layer etching", "surface": "a rearranged form of bare monoclinic HfO₂(001), then modified (O replaced by 2 Cl: 3 in the cell, or 2.8 per nm²)", "kick": "It's given to the group HfCl₂, led by its Hf, with ligands that it shared with its neighbours, along the outward normal. All its atoms get the same velocity, whereas a real collision usually hits one. Of a recoil of the Hf alone, only 72% would be the motion of the group as a whole, so its threshold could be quite different.", "series": "Other records change the material, its ending, the modifier, its coverage, the kicked atoms or the angle.", "method": "Born–Oppenheimer molecular dynamics in plane-wave PAW DFT, with r²SCAN in VASP, a cutoff of 400 eV and no dipole correction. It has Γ alone, Gaussian smearing of 0.08 eV, whose free energy it follows, and the PAW files Cl, Hf_pv and O.", "search": "The kicked atoms are given one common velocity, and the rest start still, at 0 K. Velocity Verlet moves them on VASP's forces, with no thermostat and a time step that keeps each move under about 0.1 Å. As bonds stretch, the electrons are solved again from spin-polarised starts, and a lower state is taken. A trial near the threshold then goes back to about where that state became the lower. The energy that it still gains is added to the outward motion of the kicked atoms and their ligands. A trial ends once the leading atom has turned back, or has come clear, with whatever it carries, by 2.5 Å more than the covalent radii's sum and at least 4 Å, or by 0.8 Å less once it's over the whole slab and pulled by under 0.2 eV/Å. One that does neither in 1.6 ps or 700 steps, or that nears the slab's next image, counts as not leaving. One that is clear counts as leaving if it has energy to spare. That is its kinetic energy along the normal, less the binding that remains and the numerical drift of the total energy, of which a hot molecule, or one with atoms that weren't kicked, is charged only its rise's share. The binding comes from the slab and the fragment calculated apart, each neutral and as it stands. Kicks are tried until one that takes it off and one that doesn't lie within 6%. That assumes that a stronger kick never does less, which can fail where the atom runs into others or can take them with it. Where that seemed likely, a weaker kick was tried too.", "limits": "This is one site and one direction, and counts only the first flight. What leaves is taken to be neutral, and the electrons stay in their lowest state that was found. Their total spin is free to change, which a real flight may be too quick for, and would then cost more. There are no vibrations, which would spread the threshold, and no spin–orbit coupling, which would lower it for a heavy open-shell atom. It isn't the ion energy at which sputtering begins, since an ion passes on only part of its energy, and that has to be turned outwards.", "check_against_measurements": "Three thresholds in r²SCAN were checked against electron-beam damage. A threshold's largest part is the energy to free an atom, which was checked by 24 elements' cohesive energies, without zero-point or spin–orbit terms. In r²SCAN those are a mean of 0.36 eV (6%) off, and the differences between elements 0.51 eV (25%), of which 94% have the right sign. The three thresholds meet the marks that were set beforehand, and those differences miss theirs, of 20%. Neither check has a surface of this sort, so it's unchecked.", "slab": "Hf₃₂Cl₆O₆₁, over 106 Å². The slab was cut from the bulk crystal, with 4 trilayers, of which the lowest is held. Its back is bare and relaxed. All that, and any count in its name, describes the surface as it was first made. A further search with nothing added, on learned potentials and then in DFT, found a rearranged form, which is the start here. Its energy against the first, in eV a cell, is -0.35 in r²SCAN+rVV10, -0.07 in RPBE and -0.15 in rev-vdW-DF2. Back bonds broken: 2 Hf–O. New ones: 2 Hf–O. A real surface needn't have this form. The modified layer is the lowest, in r²SCAN+rVV10 in our DFT code, of those that learned potentials proposed after 6,129 trial structures. A plasma leaves a layer that is less ordered, and often thicker. Its lattice is r²SCAN+rVV10's, from our DFT code. Its free atoms were relaxed in r²SCAN in VASP, to a largest force of 0.04 eV/Å.", "threshold_in_r²SCAN": {"eV": 17.0, "between_eV": [16.83, 17.37], "found": "where the spare energy vanishes, by interpolation", "the_Hf_leaves_just_above_it_as": "HfCl₂O", "note": "After a kick of 16.83 eV, HfCl₂O comes clear, but too slowly along the normal to get away. It then still has 1.3 eV of sideways motion, and wasn't followed further, so it might bounce off, and a kick under this threshold remove it in the end."}, "the_kicked_atoms": {"about": "In r²SCAN, before the kick. Bonds are judged by distance, up to 1.25 times the covalent radii's sum, but none is counted between a compound's cations, and only one for an H on a non-metal. Bader's charges scatter by about 0.1 e between like atoms.", "kicked_mass_Da": 249.4, "depth_of_the_Hf_under_the_highest_atom_Å": 3.39, "bonds_to_the_rest_Å": {"Hf–O": [1.96, 2.01, 2.02, 2.17], "Cl–Hf": [2.59, 2.6]}, "bonds_within_the_group_Å": {"Hf–Cl": [2.57, 2.61]}, "Bader_charges_e": {"the_kicked_Hf": 2.56, "the_whole_group": 1.21, "mean_of_the_atoms_that_hold_it": {"Hf": 2.58, "O": -1.27}}, "the_slab's_gap_on_these_k_points_eV": 4.29}, "frozen_removal_energy": {"about": "The energy to take the kicked atoms far away with every atom frozen, theirs and the slab's, as single points on the r²SCAN structure. The slab and the free atoms are each neutral, and each the lowest that a few starting spins led to. The other methods start from r²SCAN's electronic states, and only rVV10 has long-range dispersion. Nothing relaxes, so it's more than a desorption energy.", "eV": {"r²SCAN": 17.98, "r²SCAN+rVV10": 18.61, "PBEsol": 17.8, "RPBE": 15.21, "HSE06": 17.89}, "the_methods": "agree that it costs energy", "spread_eV": 3.4, "spread_%_of_r²SCAN's": 18.9, "moments_in_r²SCAN_μB": {"free HfCl₂": 0, "the slab that is left": 2.0}}, "trials_in_r²SCAN": [{"kick_eV": 15.45, "outcome": "the Hf turned back", "after_fs": 264, "steps_calculated": 90, "highest_rise_of_the_group's_centre_Å": 3.07, "drift_of_the_total_energy_%_of_the_kick": 2.9}, {"kick_eV": 16.83, "outcome": "HfCl₂O comes clear, but would fall back", "after_fs": 672, "steps_calculated": 232, "highest_rise_of_the_group's_centre_Å": 7.04, "binding_that_remains_eV": 0.08, "spare_eV": -0.23, "drift_of_the_total_energy_%_of_the_kick": 7.8}, {"kick_eV": 17.37, "outcome": "HfCl₂O leaves", "after_fs": 507, "steps_calculated": 173, "highest_rise_of_the_group's_centre_Å": 7.43, "binding_that_remains_eV": 0.15, "spare_eV": 0.45, "drift_of_the_total_energy_%_of_the_kick": 6.6}, {"kick_eV": 17.93, "outcome": "HfCl₂O leaves", "after_fs": 465, "steps_calculated": 163, "highest_rise_of_the_group's_centre_Å": 7.6, "binding_that_remains_eV": 0.05, "spare_eV": 0.99, "drift_of_the_total_energy_%_of_the_kick": 5.8}, {"kick_eV": 19.84, "outcome": "HfCl₂O leaves", "after_fs": 276, "steps_calculated": 107, "highest_rise_of_the_group's_centre_Å": 6.28, "binding_that_remains_eV": 0.15, "spare_eV": 4.17, "drift_of_the_total_energy_%_of_the_kick": 3.5}, {"kick_eV": 25.47, "outcome": "HfCl₂O leaves", "after_fs": 188, "steps_calculated": 79, "highest_rise_of_the_group's_centre_Å": 5.99, "kinetic_energy_along_the_normal_eV": 10.96, "binding_that_remains_eV": 0.07, "spare_eV": 10.48, "drift_of_the_total_energy_%_of_the_kick": 2.0}], "the_slowest_flight_that_left": {"about": "In r²SCAN, after the kick of 17.37 eV. The rise, the kinetic energy and the pull are along the normal, for the centre of mass of the kicked atoms with any ligands that hung on them, less any that have broken away. Their moment is that within the PAW spheres, which hold only part of it.", "columns": ["fs", "rise_Å", "kinetic_energy_eV", "the_cell's_potential_energy_eV", "pull_back_eV_per_Å", "moment_μB"], "rows": [[15.29, 0.55, 14.95, 2.19, 6.96, 0.0], [31.78, 1.07, 11.17, 5.05, 7.01, 0.0], [49.73, 1.56, 8.11, 7.2, 5.49, 0.0], [70.73, 2.04, 5.82, 9.59, 4.02, 0.0], [94.73, 2.51, 4.3, 10.52, 2.25, 0.0], [124.73, 3.02, 3.38, 10.41, 1.9, 0.0], [157.72, 3.52, 2.42, 10.27, 1.77, 0.0], [196.53, 4.01, 1.8, 10.99, 1.16, 0.0], [240.04, 4.52, 1.9, 11.48, -0.82, 0.0], [279.04, 5.01, 2.11, 10.55, -0.15, 0.0], [321.04, 5.53, 1.76, 10.03, 0.86, 0.0], [366.16, 6.03, 1.52, 10.99, 0.01, 0.0], [410.71, 6.51, 1.44, 11.52, 0.45, 0.0], [461.7, 7.02, 1.17, 10.67, 0.58, 0.0]], "hardest_pull_eV_per_Å": 7.36, "at_a_rise_of_Å": 0.81, "as_HfCl₂O_comes_clear": {"angle_from_the_normal_deg": 47, "kinetic_energy_of_its_sideways_motion_eV": 1.32, "kinetic_energy_of_its_rotation_and_vibration_eV": 1.08, "kinetic_energy_of_the_slab_eV": 3.33, "largest_move_of_an_atom_of_the_slab_Å": 2.58}}, "tests_of_the_method": {"The frozen removal energy in r²SCAN on a shifted 2×2 mesh": {"eV": 18.03, "difference_eV": 0.05, "difference_%": 0.3}}, "structure": {"about": "In Å, with atoms counted from 0.", "cell": [[10.179, 0.0, 0.0], [0.0, 10.368, 0.0], [0.0, 0.0, 26.4]], "symbols": ["O", "O", "O", "O", "O", "O", "O", "O", "Hf", "Hf", "Hf", "Hf", "Hf", "Hf", "Hf", "Hf", "O", "O", "O", "O", "O", "O", "O", "O", "O", "O", "O", "O", "O", "O", "O", "O", "Hf", "Hf", "Hf", "Hf", "Hf", "Hf", "Hf", "Hf", "O", "O", "O", "O", "O", "O", "O", "O", "O", "O", "O", "O", "O", "O", "O", "O", "Hf", "Hf", "Hf", "Hf", "Hf", "Hf", "Hf", "Hf", "O", "O", "O", "O", "O", "O", "O", "O", "O", "O", "O", "O", "O", "O", "O", "O", "Hf", "Hf", "Hf", "Hf", "Hf", "Hf", "Hf", "Hf", "O", "O", "O", "O", "O", "Cl", "Cl", "Cl", "Cl", "Cl", "Cl"], "positions": [[4.043, 3.686, 2.0], [4.043, 8.87, 2.0], [9.132, 3.686, 2.0], [9.132, 8.87, 2.0], [1.29, 1.035, 2.263], [1.29, 6.219, 2.263], [6.38, 1.035, 2.263], [6.38, 6.219, 2.263], [2.806, 4.949, 2.895], [2.806, 10.134, 2.895], [7.896, 4.949, 2.895], [7.896, 10.134, 2.895], [0.106, 2.399, 3.099], [0.106, 7.583, 3.099], [5.196, 2.399, 3.099], [5.196, 7.583, 3.099], [1.55, 3.67, 3.667], [1.55, 8.854, 3.667], [6.64, 3.67, 3.667], [6.64, 8.854, 3.667], [3.633, 1.3, 3.998], [3.633, 6.484, 3.998], [8.723, 1.3, 3.998], [8.723, 6.484, 3.998], [3.928, 3.982, 4.572], [3.922, 9.155, 4.584], [9.012, 3.985, 4.589], [9.01, 9.163, 4.555], [0.854, 1.621, 5.01], [0.855, 6.802, 5.011], [5.96, 1.598, 4.994], [5.95, 6.794, 5.003], [2.476, 2.805, 5.44], [2.476, 7.99, 5.46], [7.575, 2.803, 5.459], [7.567, 7.995, 5.45], [4.762, 0.218, 5.825], [4.756, 5.408, 5.82], [9.831, 0.209, 5.81], [9.846, 5.414, 5.845], [1.274, 4.217, 6.246], [1.26, 9.383, 6.252], [6.351, 4.205, 6.244], [6.313, 9.32, 6.309], [3.171, 1.286, 6.707], [3.183, 6.472, 6.748], [8.27, 1.264, 6.709], [8.249, 6.477, 6.758], [3.612, 3.827, 7.126], [3.574, 8.995, 7.167], [8.707, 3.781, 7.166], [8.711, 9.011, 7.085], [0.405, 0.916, 7.713], [0.419, 6.129, 7.714], [5.51, 0.971, 7.65], [5.532, 6.161, 7.72], [2.069, 4.971, 8.042], [2.042, 10.128, 8.057], [7.186, 4.916, 8.068], [7.205, 10.157, 8.075], [4.32, 2.374, 8.409], [4.347, 7.587, 8.493], [9.402, 2.318, 8.536], [9.263, 7.565, 8.506], [0.927, 3.495, 8.835], [0.792, 8.717, 8.874], [5.992, 3.475, 8.819], [5.713, 9.017, 8.994], [2.794, 1.293, 9.311], [2.83, 6.453, 9.436], [7.739, 1.37, 9.279], [7.913, 6.271, 9.421], [3.28, 3.964, 9.725], [3.089, 9.14, 9.794], [8.357, 3.835, 9.749], [8.1, 8.949, 9.578], [5.064, 1.675, 10.42], [5.206, 6.945, 10.368], [0.03, 1.709, 10.503], [-0.036, 6.787, 10.356], [1.665, 2.954, 10.704], [1.583, 7.867, 10.554], [6.786, 2.714, 10.614], [6.509, 8.425, 10.79], [3.761, 0.291, 10.977], [4.189, 5.298, 10.984], [10.392, 0.526, 12.14], [8.999, 5.275, 11.015], [0.53, 4.391, 11.366], [0.814, 9.121, 11.832], [2.172, 1.183, 11.871], [5.831, 4.377, 11.218], [5.155, 9.494, 11.708], [2.979, 6.986, 12.508], [8.142, 3.477, 12.698], [10.4, 1.116, 14.407], [3.214, 3.774, 12.719], [7.837, 0.238, 12.146], [7.77, 6.962, 12.518]], "held_atoms": [0, 1, 2, 3, 4, 5, 6, 7, 8, 9, 10, 11, 12, 13, 14, 15, 16, 17, 18, 19, 20, 21, 22, 23], "kicked_atoms": [87, 98, 94], "direction_of_the_kick": [0, 0, 1], "moves_of_over_0.2_Å_by_the_end_of_the_trial_at_17.37_eV": {"Hf 34": [-0.16, 0.22, 0.01], "Hf 37": [-0.06, 0.15, 0.13], "O 40": [-0.2, 0.01, 0.03], "O 42": [-0.17, 0.02, 0.24], "O 45": [-0.19, 0.11, 0.04], "O 46": [-0.05, 0.26, 0.02], "O 48": [-0.19, 0.13, 0.07], "O 49": [0.01, 0.19, 0.1], "O 50": [-0.15, 0.31, -0.06], "O 51": [-0.03, 0.22, 0.15], "O 52": [-0.01, 0.31, 0.03], "O 53": [-0.21, 0.08, 0.08], "O 54": [0.0, 0.29, -0.08], "O 55": [-0.22, 0.23, 0.07], "Hf 56": [-0.13, 0.19, 0.09], "Hf 58": [-0.1, 0.35, 0.15], "Hf 59": [-0.07, 0.2, 0.06], "Hf 60": [0.04, 0.21, 0.04], "Hf 61": [-0.24, 0.2, 0.18], "Hf 62": [-0.26, 0.3, -0.18], "Hf 63": [0.1, 0.21, 0.27], "O 64": [-0.28, 0.28, 0.11], "O 65": [0.01, 0.15, 0.15], "O 66": [-0.51, 0.69, 0.47], "O 67": [-0.1, 0.25, 0.22], "O 68": [0.1, 0.13, -0.16], "O 69": [-0.22, 0.19, 0.02], "O 70": [-0.04, 0.3, -0.02], "O 71": [-0.41, 0.62, -0.08], "O 72": [-0.28, 0.14, -0.04], "O 74": [-0.25, 0.31, -0.18], "O 75": [0.08, 0.37, 0.24], "O 76": [0.07, 0.3, -0.16], "O 77": [-0.24, 0.06, 0.27], "O 78": [0.22, -0.37, -0.16], "O 79": [-0.16, 0.29, 0.2], "Hf 80": [0.0, -0.26, -0.5], "Hf 81": [-0.08, 0.02, 0.3], "Hf 82": [-0.01, 0.43, 0.05], "Hf 84": [0.5, -0.01, -0.16], "Hf 86": [0.61, 0.32, 0.06], "Hf 87": [2.32, -2.73, 7.66], "O 88": [0.8, -0.3, 6.52], "O 89": [0.07, 0.24, 0.15], "O 90": [0.6, 0.12, -0.07], "O 91": [-0.34, -0.25, 0.64], "O 92": [0.45, 0.22, 0.04], "Cl 93": [-0.44, -0.88, 0.07], "Cl 94": [2.25, -0.78, 8.43], "Cl 95": [0.29, -0.42, 0.2], "Cl 96": [-2.54, -0.25, -0.38], "Cl 97": [0.04, 1.52, 0.24], "Cl 98": [5.44, -5.52, 5.26]}}, "run_times": ["r²SCAN relaxation in VASP (99 atoms): 942 s on 16 vCPUs (AMD EPYC).", "single point in VASP (r²SCAN), 9 runs (95 to 99 atoms): 172 to 1,395 s each on 16 vCPUs (AMD EPYC, Intel Xeon).", "single points of a free atom or molecule in VASP, in several spin states (r²SCAN), 6 runs (3 to 4 atoms): 118 to 509 s each on 16 vCPUs (AMD EPYC, Intel Xeon).", "a leg of a r²SCAN trajectory in VASP, 25 runs (99 atoms): 612 to 5,238 s each on 16 vCPUs (AMD EPYC, Intel Xeon).", "single points in VASP (r²SCAN, r²SCAN+rVV10, PBEsol, RPBE), 2 runs (96 to 99 atoms): 265 to 742 s each on 16 vCPUs (Intel Xeon).", "single points of a free atom or molecule in VASP, in several spin states (r²SCAN, r²SCAN+rVV10, PBEsol, RPBE) (3 atoms): 787 s on 16 vCPUs (AMD EPYC).", "r²SCAN single point in VASP, with Bader's charges by critic2 (99 atoms): 238 s on 16 vCPUs (AMD EPYC).", "single points in VASP (r²SCAN, HSE06), 2 runs (96 to 99 atoms): 1,044 to 2,628 s each on 16 vCPUs (AMD EPYC).", "single points of a free atom or molecule in VASP, in several spin states (r²SCAN, HSE06) (3 atoms): 286 s on 16 vCPUs (Intel Xeon)."]}